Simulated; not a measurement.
{"material": "ScRe₂ on GaN(0001)", "family": "contacts to nitride semiconductors", "design": {"semiconductor": "GaN", "face": "(0001)", "contact": "ScRe2"}, "name": "ScRe₂ on GaN(0001)", "semiconductor": "GaN", "semiconductor_face": "(0001)", "contact": "ScRe2", "contact_structure": "relaxed from COD 1522214", "contact_space_group": "P6_3/mmc", "spin": "none, so any magnetic order is left out", "terminating_element": null, "segregated_element": null, "method": "Periodic cells of alternating semiconductor and contact, each with two interfaces and its own orientation of the contact, which takes the strain. The learned potential PET-MAD chose each cell's endings and arrangement. Our DFT code then relaxed all but the semiconductor's middle in r²SCAN (PAW, 480 eV). A barrier joins r²SCAN's Fermi level to the bulk's HSE06 band edges through the electrostatic potential in that middle, with spin–orbit coupling in the valence edge. It is the named face's, and the interface energy is the mean of that face's and the opposite one's. The interface energy is against the bulk semiconductor and the strained contact, whose strain energy is the learned potential's, at the chemical potentials given, which are in the middle of any range that is left free, and against the pure element for any added atoms. That with no reservoir has each cell at the potentials that favour it least, of those that the two crystals allow. A relaxation has settled once its forces are under 0.12 eV/Å and the next step promises under 0.03 eV, or once they are under 0.35 eV/Å and two steps have gained under 0.03 eV.", "check_against_measurements": {"summary": "This method failed its comparison with measurements on such contacts. Against published electron barriers of 13 contacts on GaN and AlN, it was 1.16 eV off (root mean square), though studies of n-type and p-type layers differ by more than that among themselves. Within one study, the difference between two contacts was 1.00 eV off, which is worse than the 0.42 eV of predicting none. AlGaN₂, BN, most compounds and interface energies are unchecked. That comparison came before the search was made to favour stoichiometric faces, and a rerun of most of its cases was still worse than predicting none. The calculated gaps of GaN and AlN are 3.15 and 5.61 eV, against a measured 3.43 (Liu et al., MRS Proceedings) and 6.02 (Physical Review B 82, 075208, 2010). So these values are this method's, and aren't known to be a real contact's.", "properties": {}}, "notes": ["on this polar face the barrier is rough, as the potential's slope in the semiconductor's middle is followed in a straight line to the face", "every interface is clean and at 0 K; the search lets the outer 3 to 4 Å of each crystal mix, which for a reactive metal can take up most or all of the contact, as that may be only 11 Å thick", "the search is short and can miss the lowest arrangement, and the barriers have no image lowering or band bending", "the k-mesh is shifted to leave out the zone's centre, so states at a band's very edge aren't sampled; a negative barrier means that the Fermi level lies in the band, and its size is rough", "VASP supplied the band edges' small steps from the k-mesh to the true extrema, and the spin–orbit shift", "in choosing the cells, any more or less N than a stoichiometric face has was priced at whichever end of the semiconductor's range of chemical potentials favours it least", "the search could add or remove outer atoms, so the element that meets the contact needn't be the one that usually ends this face"], "caution": "Some of these results are doubtful; see the notes after them.", "electron_barrier_eV": -0.69, "hole_barrier_eV": 3.85, "hse06_band_gap_eV": 3.15, "interface_energy_J_per_m2": -1.56, "interface_energy_with_no_reservoir_J_per_m2": 0.02, "values_are": "means over the cells", "cells_without_a_result": 0, "barrier_standard_error_eV": 0.27, "barrier_standard_error_is": "from the 0.27 eV by which such a contact's cells usually scatter", "chemical_potentials_against_the_elements_eV": {"Ga": -0.65, "N": -0.65, "Sc": -0.59, "Re": -0.3}, "cells": [{"contact_face": "(0001)", "contact_strains_percent": [4.9, 4.9], "area_angstrom2": 26.4, "formula": "Ga24N27Re17Sc14", "electron_barrier_eV": -0.69, "hole_barrier_eV": 3.85, "interface_energy_J_per_m2": -1.56, "rough_electron_barrier_at_the_opposite_face_eV": 1.21, "depth_of_the_deepest_atom_whose_bonding_differs_from_the_bulks_angstrom": 5.5, "k_mesh": [6, 6, 1], "largest_force_eV_per_angstrom": 0.097, "relaxation_settled": true, "thickest_mixed_layer_angstrom": 1.2, "contact_atoms": 31, "contact_atoms_over_3.6_angstrom_from_the_semiconductors": 16, "structure_from_the_learned_potential": {"lattice_angstrom": [[0.0, 5.523, 0.0], [-4.783, -2.761, 0.0], [1.731, -0.587, 44.509]], "species": ["Re", "Re", "Re", "Sc", "Re", "Sc", "N", "N", "N", "Sc", "Sc", "Ga", "Ga", "Ga", "N", "N", "N", "Ga", "Ga", "Ga", "N", "N", "N", "Ga", "Ga", "Ga", "N", "N", "N", "Ga", "Ga", "Ga", "N", "N", "N", "Ga", "Ga", "Ga", "N", "N", "N", "Ga", "Ga", "Ga", "N", "N", "N", "Ga", "Ga", "Ga", "N", "Ga", "Ga", "Ga", "N", "N", "Sc", "Sc", "N", "N", "N", "Sc", "Re", "Sc", "Re", "Re", "Re", "Sc", "Re", "Sc", "Re", "Re", "Re", "Sc", "Re", "Sc", "Re", "Re", "Re", "Sc", "Re", "Sc"], "cartesian_positions_angstrom": [[-0.674, 3.394, -16.941], [-0.662, 0.53, -16.9], [-2.955, -0.772, -16.884], [-3.046, 1.925, -14.917], [-4.489, -0.885, -14.936], [-1.308, -0.76, -14.472], [-3.0, -1.744, -13.564], [-4.71, 0.73, -13.525], [-1.76, 1.033, -13.464], [-1.572, 2.727, -12.381], [-3.201, -0.002, -12.353], [-0.011, 1.773, -10.053], [-3.227, 1.876, -10.057], [-1.54, 4.625, -10.052], [-4.781, -0.926, -8.094], [-3.19, 1.846, -8.096], [-1.587, 4.604, -8.091], [-3.186, 0.001, -7.463], [-1.592, 2.761, -7.458], [-4.78, 2.761, -7.446], [-3.187, 0.001, -5.515], [0.002, 0.0, -5.504], [-1.593, 2.761, -5.512], [0.002, 1.843, -4.864], [-1.594, -0.92, -4.864], [-3.186, 1.841, -4.864], [0.0, 1.841, -2.917], [-1.594, -0.92, -2.917], [-3.188, 1.841, -2.917], [-3.188, 0.0, -2.277], [0.0, 0.0, -2.277], [-1.594, 2.761, -2.277], [-3.188, 0.0, -0.32], [0.0, 0.0, -0.32], [-1.594, 2.761, -0.32], [0.0, 1.841, 0.32], [-1.594, -0.92, 0.32], [-3.188, 1.841, 0.32], [0.0, 1.841, 2.277], [-1.594, -0.92, 2.277], [-3.188, 1.841, 2.277], [-3.188, 0.0, 2.917], [0.0, 0.0, 2.917], [-1.594, 2.761, 2.917], [-3.185, 0.023, 4.839], [0.02, -0.009, 4.841], [-1.625, 2.744, 4.977], [0.033, 1.81, 5.524], [-1.606, -0.878, 5.529], [-3.25, 1.805, 5.581], [-3.815, 1.481, 7.749], [-3.992, -0.617, 7.808], [-0.93, -0.386, 7.815], [-2.409, 2.288, 8.744], [-0.847, 1.229, 9.074], [-2.553, 4.174, 9.086], [0.492, 1.961, 10.681], [-1.28, -0.613, 10.72], [-0.935, 3.157, 11.748], [-2.815, 0.139, 11.909], [0.295, 0.366, 11.965], [-1.402, 1.401, 12.841], [-3.018, -1.486, 13.33], [0.331, 4.048, 13.196], [0.225, 1.391, 15.264], [-2.061, 2.689, 15.271], [-2.056, 0.031, 15.322], [0.302, 4.134, 16.813], [-2.891, -1.413, 17.273], [-1.305, 1.351, 17.859], [-3.72, 2.69, 19.385], [-1.239, 4.12, 19.399], [-3.715, 0.019, 19.396], [-1.297, 1.357, 20.954], [-2.889, -1.408, 21.446], [0.3, 4.113, 21.932], [-2.064, 2.686, 23.501], [0.236, 1.349, 23.492], [-2.061, 0.016, 23.5], [0.307, 4.114, 25.033], [-2.886, -1.409, 25.612], [-1.298, 1.38, 26.085]]}, "structure_relaxed_in_r2scan": {"lattice_angstrom": [[0.0, 5.523, 0.0], [-4.783, -2.761, 0.0], [1.543, -0.796, 44.494]], "species": ["Re", "Re", "Re", "Sc", "Re", "Sc", "N", "N", "N", "Sc", "Sc", "Ga", "Ga", "Ga", "N", "N", "N", "Ga", "Ga", "Ga", "N", "N", "N", "Ga", "Ga", "Ga", "N", "N", "N", "Ga", "Ga", "Ga", "N", "N", "N", "Ga", "Ga", "Ga", "N", "N", "N", "Ga", "Ga", "Ga", "N", "N", "N", "Ga", "Ga", "Ga", "N", "Ga", "Ga", "Ga", "N", "N", "Sc", "Sc", "N", "N", "N", "Sc", "Re", "Sc", "Re", "Re", "Re", "Sc", "Re", "Sc", "Re", "Re", "Re", "Sc", "Re", "Sc", "Re", "Re", "Re", "Sc", "Re", "Sc"], "cartesian_positions_angstrom": [[-0.719, 3.261, -16.854], [-0.722, 0.405, -16.871], [-3.01, -0.905, -16.845], [-3.096, 1.92, -14.89], [-4.596, -0.933, -14.812], [-1.355, -0.788, -14.457], [-3.036, -1.743, -13.503], [-4.733, 0.723, -13.48], [-1.729, 1.044, -13.474], [-1.596, 2.734, -12.339], [-3.198, 0.003, -12.322], [-0.009, 1.759, -10.057], [-3.252, 1.877, -10.057], [-1.527, 4.648, -10.06], [-4.784, -0.928, -8.085], [-3.196, 1.844, -8.084], [-1.588, 4.605, -8.085], [-3.189, -0.001, -7.477], [-1.595, 2.762, -7.475], [-4.784, 2.76, -7.448], [-3.188, -0.001, -5.506], [0.001, -0.001, -5.49], [-1.594, 2.76, -5.505], [0.0, 1.843, -4.879], [-1.596, -0.922, -4.879], [-3.186, 1.839, -4.879], [0.0, 1.841, -2.917], [-1.594, -0.92, -2.917], [-3.188, 1.841, -2.917], [-3.188, 0.0, -2.277], [0.0, 0.0, -2.277], [-1.594, 2.761, -2.277], [-3.188, 0.0, -0.32], [0.0, 0.0, -0.32], [-1.594, 2.761, -0.32], [0.0, 1.841, 0.32], [-1.594, -0.92, 0.32], [-3.188, 1.841, 0.32], [0.0, 1.841, 2.277], [-1.594, -0.92, 2.277], [-3.188, 1.841, 2.277], [-3.188, 0.0, 2.917], [0.0, 0.0, 2.917], [-1.594, 2.761, 2.917], [-3.177, -0.003, 4.881], [-0.001, 0.019, 4.888], [-1.579, 2.776, 4.89], [0.012, 1.856, 5.678], [-1.586, -0.909, 5.678], [-3.183, 1.848, 5.19], [-4.838, 0.935, 9.104], [-4.77, -0.866, 8.127], [-1.586, -0.855, 8.126], [-3.162, 1.911, 9.184], [-1.499, 0.94, 9.088], [-3.162, 3.845, 9.13], [0.13, 1.932, 10.799], [-1.496, -0.867, 10.804], [-1.387, 2.966, 11.993], [-3.136, -0.07, 11.992], [-0.014, 0.165, 11.995], [-1.682, 1.124, 12.966], [-3.217, -1.758, 13.321], [0.042, 3.848, 13.354], [-0.023, 1.038, 15.345], [-2.332, 2.345, 15.384], [-2.319, -0.308, 15.365], [0.036, 3.788, 16.833], [-3.139, -1.734, 17.37], [-1.548, 1.02, 17.925], [-3.977, 2.345, 19.448], [-1.483, 3.786, 19.458], [-3.974, -0.296, 19.446], [-1.544, 1.033, 20.998], [-3.133, -1.727, 21.502], [0.059, 3.798, 21.998], [-2.29, 2.369, 23.552], [-0.001, 1.04, 23.542], [-2.287, -0.274, 23.553], [0.074, 3.792, 25.075], [-3.126, -1.728, 25.632], [-1.529, 1.036, 26.164]]}}], "notes_on_the_results": {"notes": ["in cell 1 one or more of the contact's atoms have at least four N neighbours, as in their nitride, which the mixed layer's thickness can miss; the barrier is that of this reacted interface", "in cell 1 the two interfaces together hold much more N than the semiconductor's formula gives, as the search could add and remove atoms; a real contact with less N to draw on could have another barrier", "at electron barriers under 0.29 eV the Fermi level is inside r²SCAN's own conduction band, whose electrons may hold the barrier up", "a negative interface energy may mean that the two crystals gain by reacting, or may come from where a free chemical potential was put in its range. The barrier is that of the arrangements found, and another search could give a different one", "the search could add or remove atoms at the chemical potentials given, as if from a reservoir, and the interface energy includes what that gained; had the two crystals been their only source, with pure elements left over, the same cells would give 0.02 J/m², or less if those elements reacted in turn"]}, "run_times": ["structure search with the learned potential PET-MAD (82 atoms): 311 s on 16 vCPUs (Intel Xeon).", "r²SCAN relaxation in our DFT code (82 atoms): 399 s on 16 vCPUs (AMD EPYC).", "r²SCAN single point in our DFT code (82 atoms): 201 s on 16 vCPUs (AMD EPYC)."]}